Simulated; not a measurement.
{"formula": "SeBr2", "space_group": "Fd-3m", "property": "band gap", "method": {"name": "HSE06, without phonons or spin–orbit coupling, but for the values that name the coupling", "program": "dft", "known_error": "In our tests on 27 semiconductors to which it gave under 1 eV, HSE06 missed the measured gap by 0.2 eV on average."}, "notes": ["HSE06's band edges were sought on its k-mesh, at points where the ground state's bands lie at or near their edges, and where its own levels pointed to a narrower gap. So a place that symmetry doesn't fix is usually taken from those bands, and is only rough.", "The change that spin–orbit coupling makes to the gap is from HSE06 made self-consistent with it.", "In our tests on 16 gaps under 4 eV, HSE06 with the coupling was 0.2 eV narrower than measured on average, and it can be 1 eV narrower in an ionic crystal.", "Coordinates of k are in the reciprocal axes of the conventional cell."], "caution": "Some of these results are doubtful; see the notes after them.", "structure": {"origin_choice": 2, "cell": {"a": 11.889}, "sites": [["Se", "8a", 0.125, 0.125, 0.125], ["Br", "16c", 0, 0, 0]], "relaxed_in": "r²SCAN+rVV10", "starting_structure": "a calculated one from the Open Quantum Materials Database"}, "values": {"band_gap_eV": 0.06, "gap_type": "indirect", "valence_top_at": "near k = (1, 0.14, 0.14)", "conduction_bottom_at": "Γ", "least_direct_gap_eV": 1.21, "least_direct_gap_at": "Γ", "band_gap_with_spin_orbit_eV": 0.0}, "ground_state": {"method": "r²SCAN+rVV10", "program": "dft", "energy_above_hull_meV_per_atom": 233, "band_gap_eV": 0.0, "magnetic_order": "none"}, "notes_on_the_results": {"notes": ["With the coupling, the bands touch or nearly do, so any gap is under 0.05 eV.", "The real crystal may still have a narrow gap.", "The remaining notes are on the crystal's structure and ground state.", "Another structure of this formula, one from the Materials Project in space group P4_2/mnm, whose strongest bonds, judged by their lengths, form chains, lies 75 meV per atom below the crystal.", "In our runs, under 1% of the halogen-rich crystals that began from a measured structure were metals without moments. So the real crystal may distort, split its valences or take moments, and have a gap, though HSE06 seldom opened one in such a metal's own structure."]}, "run_times": {"this_property": ["HSE06 single point with band energies, 2 runs (6 atoms): 20 s (3×3×3 k-mesh, bands at 4 k-points) and 46 s (4×4×4 k-mesh, bands at 1 k-point) on 16 vCPUs (Intel Xeon).", "r²SCAN+SOC single point with band energies (6 atoms, 4×4×4 k-mesh, with a search for the band edges over many further k-points): 7 s on 16 vCPUs (AMD EPYC).", "HSE06+SOC single point with band energies (6 atoms, 3×3×3 k-mesh, bands at 2 k-points): 96 s on 16 vCPUs (Intel Xeon).", "r²SCAN single point, 2 runs (6 atoms): 9 s (3×3×3 k-mesh) and 14 s (6×6×6 k-mesh) on 4 vCPUs (Intel Xeon).", "r²SCAN single point with band energies, 3 runs (6 atoms, 5×5×5 k-mesh): from 13 s (bands at 12 k-points) to 18 s (bands at 72 k-points) on 4 vCPUs (Intel Xeon), summing to 49 s.", "Together these used 50 vCPU-minutes."]}}